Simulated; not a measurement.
{"formula": "Nb2VPd", "space_group": "P4/mmm", "property": "plasma frequency and Fermi velocity", "method": {"name": "r²SCAN", "program": "The DFT code and BoltzTraP2 26.3.1", "known_error": "In our tests on 28 metals, its plasma frequencies missed the measured ones by 13% in the median and were mostly too high, most of all in the magnets Fe and FeSn, at 1.7 and 2.6 times the measured."}, "notes": ["BoltzTraP2 interpolated the bands from 288 irreducible k-points. The sums over the Fermi surface are at 300 K, without spin–orbit coupling. The plasma frequency is Drude's, unscreened. All electrons are taken to have one mean free path λ, which isn't calculated. Correlations that make electrons heavier are left out."], "structure": {"cell": {"a": 3.172, "c": 6.397}, "sites": [["Nb", "2g", 0, 0, 0.2309], ["V", "1c", 0.5, 0.5, 0], ["Pd", "1d", 0.5, 0.5, 0.5]], "relaxed_in": "r²SCAN", "starting_structure": "a calculated one from the Alexandria database"}, "values": {"plasma_frequency_eV": 5.21, "rms_fermi_velocity_1e5_m_per_s": 3.94, "resistivity_times_mean_free_path_1e-16_ohm_m2": 7.8, "lowest_plasma_frequency_eV": 5.11, "highest_plasma_frequency_eV": 5.25, "resistivity_times_mean_free_path_along_best_axis_1e-16_ohm_m2": 7.5, "resistivity_times_mean_free_path_along_worst_axis_1e-16_ohm_m2": 8.48}, "ground_state": {"method": "r²SCAN", "program": "dft", "energy_above_hull_meV_per_atom": 83, "magnetic_order": "none"}, "notes_on_the_results": {"notes": ["The plasma frequency is 5.25 eV in the ab plane and 5.11 along c, with a root mean square of 5.21. On their own k-mesh, these sums have 1.08 states per eV and atom at the Fermi level.", "The resistivity times λ is 7.50 × 10⁻¹⁶ Ω m² in the ab plane and 8.48 along c, with a harmonic mean of 7.80."]}, "run_times": {"this_property": ["r²SCAN single point with band energies, 3 runs (4 atoms, 648 k-points): from 7 s (bands at 126 k-points) to 10 s (bands at 320 k-points) on 4 vCPUs (AMD EPYC), summing to 25 s.", "BoltzTraP2, band interpolation and Boltzmann transport, 2 runs (4 atoms, 6 bands): 7 s (126 irreducible k-points) and 8 s (288 irreducible k-points) on 4 vCPUs (Intel Xeon).", "Together these used 2.7 vCPU-minutes."]}}